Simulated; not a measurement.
{"formula": "Fe5Ge2", "space_group": "P6_3cm", "property": "magnetic ground state among collinear orders", "method": {"name": "r²SCAN", "program": "dft", "known_error": "On metals of V to Ni other than oxides and halides in our tests, it told rightly whether a magnet has a net moment or is an antiferromagnet in 82 of 96, made strong magnets' net moments 14% too large on average, and gave moments to 13 of 22 that have no magnetic order. Its competing phases and elements may have used any of our builds. Put on one zero, their energies agreed within 0.13 meV per atom in nine of ten, but about one magnetic run in fifty ended in another state."}, "notes": ["The moments are spins alone, and a site's is that within a sphere whose radius is about 0.4 of its atom's shortest bond.", "A label such as Fe1 counts that element's sites, in the structure's order.", "Moments that are too large can reverse the polarisation's sign, as they do in iron.", "r²SCAN puts the magnetic metals Cr, Fe and Co too low in energy beside many of their compounds, so one that has been made can seem unstable, most of all where that element is among its competing phases.", "In our tests r²SCAN made most magnetic metals' net moments too large, a few by over half. A weak moment can be several times too large, and even a large one may not be real."], "caution": "Some of these results are doubtful; see the notes after them.", "structure": {"cell": {"a": 6.948, "c": 12.737}, "sites": [["Fe", "2a", 0, 0, 0], ["Fe", "4b", "1/3", "2/3", 0.178], ["Fe", "6c", 0.3046, 0, 0.3834], ["Fe", "6c", 0.2937, 0, 0.1726], ["Fe", "6c", 0.3545, 0, 0.9791], ["Fe", "6c", 0.3619, 0, 0.7806], ["Ge", "2a", 0, 0, 0.2903], ["Ge", "4b", "1/3", "2/3", 0.3733], ["Ge", "6c", 0.3399, 0, 0.5817]], "relaxed_in": "r²SCAN", "starting_structure": "a guess, made by putting other elements into another crystal's structure, and relaxing or resizing it with learned potentials"}, "values": {"magnetic_order": "ferromagnetic", "kind_of_order_is_decided_in_this_method": true, "net_moment_μB_per_formula_unit": 12.78, "magnetisation_T": 1.68, "site_moments_μB": {"Fe1": 2.83, "Fe2": 2.77, "Fe3": 2.54, "Fe4": 2.62, "Fe5": 2.76, "Fe6": 2.66, "Ge1": -0.1, "Ge2": -0.1, "Ge3": -0.09}, "spin_polarisation_at_fermi_level_percent": -59, "list_of_orders": [{"order": "parallel spins", "energy_meV_per_magnetic_atom": 0}, {"order": "spins opposed in none of the Fe2–Fe4 pairs at 2.47 Å, none of the Fe1–Fe5 pairs at 2.48 Å, all of the Fe4–Fe5 pairs at 2.50 Å, none of the Fe5–Fe6 pairs at 2.53 Å and none of the Fe2–Fe6 pairs at 2.58 Å", "energy_meV_per_magnetic_atom": 47}, {"order": "spins opposed in none of the Fe2–Fe4 pairs at 2.47 Å, none of the Fe1–Fe5 pairs at 2.48 Å, none of the Fe4–Fe5 pairs at 2.50 Å, none of the Fe5–Fe6 pairs at 2.53 Å and all of the Fe2–Fe6 pairs at 2.58 Å", "energy_meV_per_magnetic_atom": 68}, {"order": "spins opposed in all of the Fe2–Fe4 pairs at 2.47 Å, none of the Fe1–Fe5 pairs at 2.48 Å, none of the Fe4–Fe5 pairs at 2.50 Å, none of the Fe5–Fe6 pairs at 2.53 Å and none of the Fe2–Fe6 pairs at 2.58 Å", "energy_meV_per_magnetic_atom": 120}]}, "ground_state": {"method": "r²SCAN", "program": "dft", "energy_above_hull_meV_per_atom": 76}, "notes_on_the_results": {"notes": ["By their coarse meshes of k-points, the list's energies can be several meV off.", "The polarisation is averaged over about 0.1 eV, and is negative since it favours the minority spin.", "The crystal's relaxation moved far from the starting structure.", "This is the lowest state found from 32 collinear starts. The list's distances and energies, per Fe, are from rougher runs with fewer k-points, on the structure relaxed from parallel spins. With the two compared states relaxed and with the full k-points, the best other state lies 25 meV per Fe higher. The list leaves out further states, from +68 up.", "The best other state, which lay at +47 meV per Fe in the rougher runs, has relaxed into a structure that differs from the ground state's by a strain of up to 2.0% and shifts of up to 0.40 Å. A start with parallel spins that is relaxed from there reaches no clearly lower form."]}}